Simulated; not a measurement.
{"formula": "Au5Zn4Sn", "space_group": "P4/mmm", "property": "plasma frequency and Fermi velocity", "method": {"name": "r²SCAN", "program": "The DFT code and BoltzTraP2 26.3.1", "known_error": "In our tests on 28 metals, its plasma frequencies missed the measured ones by 13% in the median and were mostly too high, most of all in the magnets Fe and FeSn, at 1.7 and 2.6 times the measured."}, "notes": ["BoltzTraP2 interpolated the bands from 1965 irreducible k-points. The sums over the Fermi surface are at 300 K, without spin–orbit coupling. The plasma frequency is Drude's, unscreened. All electrons are taken to have one mean free path λ, which isn't calculated. Correlations that make electrons heavier are left out."], "values": {"plasma_frequency_eV": 7.16, "rms_fermi_velocity_1e5_m_per_s": 11.4, "resistivity_times_mean_free_path_1e-16_ohm_m2": 11.8, "lowest_plasma_frequency_eV": 6.7, "highest_plasma_frequency_eV": 7.38, "resistivity_times_mean_free_path_along_best_axis_1e-16_ohm_m2": 11.4, "resistivity_times_mean_free_path_along_worst_axis_1e-16_ohm_m2": 13.0}, "structure": {"cell": {"a": 3.226, "c": 16.19}, "sites": [["Au", "1a", 0, 0, 0], ["Au", "2g", 0, 0, 0.1867], ["Au", "2g", 0, 0, 0.3717], ["Zn", "2h", 0.5, 0.5, 0.0928], ["Zn", "2h", 0.5, 0.5, 0.2794], ["Sn", "1d", 0.5, 0.5, 0.5]], "relaxed_in": "r²SCAN", "starting_structure": "a calculated one from the Alexandria database"}, "ground_state": {"method": "r²SCAN", "program": "dft", "energy_above_hull_meV_per_atom": 67, "magnetic_order": "none"}, "notes_on_the_results": {"notes": ["The plasma frequency is 7.38 eV in the ab plane and 6.70 along c, with a root mean square of 7.16. On their own k-mesh, these sums have 0.25 states per eV and atom at the Fermi level.", "The resistivity times λ is 11.4 × 10⁻¹⁶ Ω m² in the ab plane and 13.0 along c, with a harmonic mean of 11.8."]}, "run_times": {"this_property": ["r²SCAN single point with band energies (10 atoms, 288 k-points, bands at 56 k-points): 29 s on 4 vCPUs (Intel Xeon).", "r²SCAN single point with band energies, 9 runs (10 atoms, 288 k-points): from 11 s (bands at 320 k-points) to 39 s (bands at 982 k-points) on 16 vCPUs, summing to 2.8 min.", "BoltzTraP2, band interpolation and Boltzmann transport, 5 runs (10 atoms, 7 bands): from 11 s (56 irreducible k-points) to 32 s (1,965 irreducible k-points) on 4 vCPUs (AMD EPYC), summing to 89 s.", "Together these used 52 vCPU-minutes."]}}